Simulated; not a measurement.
{"formula": "PdCu2", "space_group": "I4/mmm", "property": "Bader charges", "method": {"name": "r²SCAN, with Bader's analysis of the density", "program": "our DFT code", "known_error": "In our tests on over 100 crystals, our DFT code's and VASP's mean charges of an element differed by 0.01 e in the median, and by about 0.3 e at most, in perchlorates, where our DFT code's match a calculation with all the electrons."}, "notes": ["A Bader charge is not an oxidation state: in a salt it's usually smaller, and in an alloy it also counts how the atoms share the space.", "Our own script averages the atoms' charges, and gives any maximum of the density on a bond between two like atoms of a non-metal or metalloid to those atoms.", "Electrons between the atoms, as in an electride, count as an atom's unless the density has a maximum there."], "values": {"mean_charges_e": {"Pd": -0.3, "Cu": 0.15}, "mean_basin_volumes_Å3": {"Pd": 15.6, "Cu": 11.1}}, "structure": {"cell": {"a": 2.932, "c": 8.812}, "sites": [["Pd", "2a", 0, 0, 0], ["Cu", "4e", 0, 0, 0.324]], "relaxed_in": "r²SCAN", "starting_structure": "a calculated one, made by putting other elements into a structure from the Materials Project or the Crystallography Open Database and relaxing it with the learned potential PET-OMat"}, "ground_state": {"method": "r²SCAN", "program": "our DFT code", "energy_above_hull_meV_per_atom": 14, "magnetic_order": "none"}, "notes_on_the_results": {"notes": ["The remaining notes are on the crystal's structure and ground state.", "Another structure of this formula, one from Alexandria in space group C2/m, lies 8 meV per atom below the crystal."]}, "run_times": {"this_property": ["Our DFT code, r²SCAN single point with Bader charges (3 atoms, 6,561 k-points): 11 s on 4 vCPUs (AMD EPYC)."]}}